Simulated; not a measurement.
{"formula": "KCm2NbO6", "space_group": "C2/m", "property": "band gap", "method": {"name": "HSE06, without phonons or spin–orbit coupling, but for the values that name the coupling", "program": "dft", "known_error": "We have no test on such magnets, and in our tests on four magnetic dioxides of actinides HSE06 missed the measured gap by 0.3 eV on average."}, "notes": ["Whether the gap is direct is judged in the zone of the magnetic cell, which is twice as large as the crystal's primitive cell and folds its bands.", "That is with the moments along c, and is only an estimate, since a magnet's band edges may be other states in the two methods.", "The remaining notes are on the crystal's structure and ground state.", "Nearly all the compounds of Cm from which the hull is built are copies of like elements' compounds, so a missing competing phase is likelier than usual.", "r²SCAN can choose the wrong magnetic order, or give one to a crystal that really has none."], "caution": "The crystal's structure or ground state is in some doubt; see the notes after the results.", "structure": {"cell": {"a": 12.536, "b": 5.686, "c": 8.716, "beta": 105.95}, "sites": [["K", "4i", 0.1155, 0, 0.4784], ["Cm", "4i", 0.1292, 0, 0.9295], ["Cm", "4i", 0.4115, 0, 0.7969], ["Nb", "4i", 0.3411, 0, 0.2973], ["O", "4g", 0, 0.2509, 0], ["O", "4i", 0.3265, 0, 0.5009], ["O", "8j", 0.0479, 0.2667, 0.7091], ["O", "8j", 0.2348, 0.2343, 0.168]], "relaxed_in": "r²SCAN", "starting_structure": "a guess, made by putting other elements into another crystal's structure, with its cell estimated from like compounds, by learned potentials and a fit to DFT's volumes"}, "values": {"band_gap_eV": 4.19, "gap_type": "indirect, but nearly direct", "least_direct_gap_eV": 4.21, "band_gap_with_spin_orbit_eV": 3.92}, "ground_state": {"method": "r²SCAN", "program": "dft", "energy_above_hull_meV_per_atom": 0, "band_gap_eV": 2.81, "band_gap_with_spin_orbit_eV": 2.54, "magnetic_order": "antiferromagnetic"}, "notes_on_the_results": {"notes": ["The gap with spin–orbit coupling is HSE06's, less the 0.27 eV that the coupling takes from the gap in r²SCAN on this structure.", "The remaining notes are on the crystal's structure and ground state.", "The ground state's band edges weren't searched for again with spin–orbit coupling, so its gap with that may be too wide."]}, "run_times": {"this_property": ["HSE06 single point with band energies (40 atoms, 16 k-points, bands at 4 k-points, spin-polarised): 9.8 min on 32 vCPUs (Intel Xeon)."]}}